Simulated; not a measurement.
{"formula": "InOCl", "space_group": "Pmmn", "property": "lattice thermal conductivity", "of": {"temperature_K": 300}, "method": {"name": "the phonons' Boltzmann equation with three-phonon, four-phonon and isotope scattering, and wave-like tunnelling between branches, on forces from r²SCAN+rVV10", "program": "The DFT code, phono3py 4.13 and FourPhonon 1.3, with our own scripts for the force constants", "known_error": "In our test of r²SCAN+rVV10 near 300 K on 14 crystals of layers or chains, and none of molecules, it was typically a factor of 1.4 from the measured value, and mostly too high."}, "notes": ["The crystal is taken as perfectly ordered, and any mixing of its elements on one kind of site, as in a solid solution, would usually lower the conductivity, and greatly if their masses differ widely.", "The conductivity is a mean over directions, for the perfect lattice as it is at 0 K, whether or not that survives to this temperature.", "The force constants were fitted to the forces in 156 randomly displaced supercells, with Born charges found by perturbation theory with r²SCAN.", "Across weak bonds the value is the least sure: in three layered crystals, other random supercells moved it by 11 to 24%, and the ratio of the best direction to the worst by up to 37%.", "The strongest bonds set the cubic forces' share, which says little of a loosely held atom.", "The carriers' medians are weighted by the heat that each mode carries, and that of the free path needn't be the product of the other two. These medians follow whichever modes still carry the heat, so more scattering can raise them.", "The carriers' speed along a direction is only its part that way, and the figures that name no direction are of the mean.", "Branches are counted from the lowest at each wavevector.", "The phonons' mesh has 1,995 wavevectors, and a listed mode's share of the heat is that of all its equivalent wavevectors together. The modes nearest Γ also stand for the longer waves that the mesh misses, so their shares, and those of the lowest frequencies, depend on the mesh. The four-phonon rates are sampled at random, so the lifetime and share of a mode that is scattered mostly that way can be far off.", "Tunnelling between branches is in the conductivity, and is left out of the shares of the heat and of the medians.", "The grains' walls are taken to scatter every phonon. The values by axis within one grain include tunnelling.", "Wavevectors q are in the reciprocal axes of the conventional cell.", "The remaining notes are on the crystal's structure and ground state.", "The gap in r²SCAN+rVV10 is typically 20 to 30% too narrow, by our tests."], "caution": "Some of these results are doubtful; see the notes after them.", "values": {"conductivity_W_per_m_K": 7.7, "conductivity_by_axis_W_per_m_K": {"a": 12, "b": 10, "c": 0.96}, "isotopically_pure_conductivity_W_per_m_K": 7.7, "conductivity_in_100_nm_grains_W_per_m_K": 4.7, "conductivity_by_axis_within_one_100_nm_grain_W_per_m_K": {"a": 7.1, "b": 6.3, "c": 0.54}, "frequency_below_which_heat_is_carried_in_100_nm_grains_cm-1": {"50%": 89, "90%": 351}, "percent_of_heat_by_the_lowest_three_branches_in_100_nm_grains": 52, "lattice_thermal_diffusivity_mm2_per_s": 4.2, "isochoric_heat_capacity_MJ_per_m3_K": 1.83, "heat_carriers": {"median_free_path_nm": 40, "median_speed_km_per_s": 2.6, "median_lifetime_ps": 16, "percent_of_heat_capacity_that_carries_half_the_heat": 1.3}, "heat_carriers_along_the_best_direction": {"median_speed_km_per_s": 2.4, "median_lifetime_ps": 16, "percent_of_heat_capacity_that_carries_half_the_heat": 0.77}, "heat_carriers_along_the_worst_direction": {"median_speed_km_per_s": 1.2, "median_lifetime_ps": 47, "percent_of_heat_capacity_that_carries_half_the_heat": 0.14}, "frequency_below_which_heat_is_carried_cm-1": {"50%": 48, "90%": 224}, "percent_of_heat_by_frequency_cm-1": {"0 to 50": 51, "50 to 100": 21, "100 to 150": 11, "150 to 200": 4, "200 to 250": 4, "250 to 300": 1, "300 to 350": 2, "350 to 400": 3, "over 400": 3}, "percent_of_heat_by_branch": {"1": 13, "2": 28, "3": 28, "4": 5, "5": 6, "6": 4, "7 to 18": 17}, "modes_that_carry_the_most_heat": [{"branch": 2, "at": "q = (1/19, 0, 0)", "equivalent_wavevectors": 2, "frequency_cm-1": 16, "speed_km_per_s": 3.1, "lifetime_ps": 570, "percent_of_heat": 4.5}, {"branch": 2, "at": "q = (0, 1/15, 0)", "equivalent_wavevectors": 2, "frequency_cm-1": 17, "speed_km_per_s": 3.0, "lifetime_ps": 500, "percent_of_heat": 4.3}, {"branch": 3, "at": "q = (1/19, 0, 0)", "equivalent_wavevectors": 2, "frequency_cm-1": 27, "speed_km_per_s": 5.3, "lifetime_ps": 160, "percent_of_heat": 3.5}, {"branch": 3, "at": "q = (1/19, 1/15, 0)", "equivalent_wavevectors": 4, "frequency_cm-1": 39, "speed_km_per_s": 5.0, "lifetime_ps": 86, "percent_of_heat": 3.2}, {"branch": 3, "at": "q = (1/19, 1/15, 1/7)", "equivalent_wavevectors": 8, "frequency_cm-1": 41, "speed_km_per_s": 4.7, "lifetime_ps": 45, "percent_of_heat": 2.8}, {"branch": 2, "at": "q = (1/19, 0, 1/7)", "equivalent_wavevectors": 4, "frequency_cm-1": 18, "speed_km_per_s": 2.8, "lifetime_ps": 140, "percent_of_heat": 1.8}, {"branch": 3, "at": "q = (0, 1/15, 0)", "equivalent_wavevectors": 2, "frequency_cm-1": 28, "speed_km_per_s": 4.9, "lifetime_ps": 79, "percent_of_heat": 1.7}, {"branch": 3, "at": "q = (1/19, 0, 1/7)", "equivalent_wavevectors": 4, "frequency_cm-1": 30, "speed_km_per_s": 4.7, "lifetime_ps": 46, "percent_of_heat": 1.6}], "heat_capacity_weighted_anharmonic_linewidth_percent_of_frequency": 2.1, "cubic_forces_at_classical_thermal_displacements_percent_of_harmonic": 17, "four_phonon_percent_of_heat_carrying_phonons_scattering": 20, "tunnelling_percent_of_conductivity": 1}, "structure": {"origin_choice": 2, "cell": {"a": 3.533, "b": 4.077, "c": 8.064}, "sites": [["In", "2a", 0.25, 0.25, 0.1233], ["O", "2b", 0.25, 0.75, 0.0459], ["Cl", "2b", 0.25, 0.75, 0.6535]], "relaxed_in": "r²SCAN+rVV10", "starting_structure": "a calculated one from the Materials Project"}, "ground_state": {"method": "r²SCAN+rVV10", "program": "dft", "energy_above_hull_meV_per_atom": 0, "magnetic_order": "none"}, "notes_on_the_results": {"notes": ["The conductivity would be 40% higher without four-phonon scattering, and 5% lower in the relaxation-time approximation. The rise without four-phonon scattering is more than those collisions' share suggests, partly since it rests on modes with little other scattering, which are sampled coarsely.", "Our own correction for the longest sound waves, which phono3py's mesh samples poorly, gives 11% of the conductivity.", "By the fitted force constants, the lowest optical mode at Γ is 78 cm⁻¹, moving the atoms mostly along b, with 79% of its kinetic energy on Cl and 20% on In; and the lowest mode of the waves that double the cell, at q = (0, 0, 1/2), is 23 cm⁻¹, moving the atoms mostly along b, with 79% of its kinetic energy on In, 11% on Cl and 11% on O. Under 40 cm⁻¹ the fit can be off by tens of cm⁻¹, and can hide a weak instability. A mode can be low because its atoms are heavy, so these shares needn't show which atom is held most loosely.", "A separate calculation of its harmonic spectrum, by frozen waves, found no imaginary mode at its own wavevectors.", "The remaining notes are on the crystal's structure and ground state.", "Learned potentials relaxed some other structures of this formula and put them higher, and DFT didn't calculate them, so one may still be lower."]}, "run_times": {"this_property": ["Drawing of randomly displaced supercells: 1 s on 4 vCPUs (AMD EPYC).", "r²SCAN+rVV10 single point, 152 runs: from 8 s (24 atoms, 6 k-points) to 19 s (30 atoms, 2×2×2 k-mesh) on 4 vCPUs (AMD EPYC), summing to 32 min.", "r²SCAN+rVV10 single point, 8 runs (30 atoms, 12 k-points): 7 to 10 s each on 16 vCPUs (AMD EPYC), summing to 67 s.", "r²SCAN DFPT permittivity and Born charges with their ground state (6 atoms, 80 k-points, further k-points of its own for the field's response): 21 s on 4 vCPUs (AMD EPYC).", "phono3py and FourPhonon, phonon Boltzmann transport with three-phonon scattering and randomly sampled four-phonon processes, after a fit of force constants to given forces (6 atoms, 1,995 three-phonon q-points): 5.0 min on 16 vCPUs (AMD EPYC).", "Together these used 3.8 vCPU-hours."]}}